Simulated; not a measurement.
{"formula": "Tl4CeU3S12", "space_group": "Im-3m", "property": "magnetic ordering temperature, exchange couplings and magnons", "method": {"name": "r²SCAN linear response, with a classical Monte Carlo", "program": "The DFT code and UppASD 6.0.2", "known_error": "Our tests had too few crystals with such spins to give its error."}, "notes": ["These values belong to the calculated collinear order, which may well not be the real one, and another order would have others.", "The spins are turned slightly, with all the electrons free to relax, and the energy is mapped on E = −Σ J e·e over pairs of unit vectors, so a positive J favours parallel spins.", "The response is on a k-mesh of 32 points, with 412 empty bands and a smearing of 0.05 eV.", "The Curie–Weiss temperature is much rougher than an ordering temperature, and can have the wrong sign where couplings compete.", "With the same couplings, quantum spins S would have mean-field and Curie–Weiss temperatures (S + 1)/S times as large as these classical ones.", "The remaining notes are on the crystal's structure and ground state.", "r²SCAN leaves the 4f electron of trivalent Ce at the Fermi level, which can make an insulator a metal. A partly filled 4f shell has several states in r²SCAN, and a calculation can end in one that is up to 0.1 eV per atom above the lowest.", "A partly filled 5f shell has several states in r²SCAN, and a calculation can end in one that is up to 0.1 eV per atom above the lowest, with another gap and another ranking of the magnetic orders.", "The ground state's moments on uranium are the spins alone, without the orbital moments that spin–orbit coupling brings. The real moments on uranium, and their order, may be quite different, or they may vanish.", "r²SCAN puts the filled 5f levels of uranium too high and the empty ones too low, so the real gap may be much wider than r²SCAN's.", "The ground state's band edges weren't searched for again with spin–orbit coupling, so its gap with that may be too wide. The ground state's two gaps alone don't show whether spin–orbit coupling has inverted the bands.", "With spin–orbit coupling a gap in r²SCAN+rVV10 is usually too narrow, unless the bands are inverted, so it needn't be nearer the real one than the gap without.", "r²SCAN+rVV10 can choose the wrong magnetic order, or give one to a crystal that really has none."], "caution": "Some of these results are doubtful; see the notes after them.", "values": {"neel_temperature_K": null}, "structure": {"cell": {"a": 10.358}, "sites": [["Tl", "8c", 0.25, 0.25, 0.25], ["Ce", "2a", 0, 0, 0], ["U", "6b", 0, 0.5, 0.5], ["S", "12d", 0.25, 0, 0.5], ["S", "12e", 0.2568, 0, 0]], "relaxed_in": "r²SCAN+rVV10", "starting_structure": "a calculated one from the Alexandria database"}, "ground_state": {"method": "r²SCAN+rVV10", "program": "dft", "energy_above_hull_meV_per_atom": 106, "magnetic_order": "antiferromagnetic"}, "notes_on_the_results": {"notes": ["Because of the f moments of U, none of the figures below is given as a value.", "In this calculation it is an insulator. Its spins are U 1.02 μB, with what they induce around them. Spin–orbit coupling is left out, and the functional describes the f moments of U badly, so what follows may be far from the truth.", "The chief couplings in meV, each with the first atom's number of such neighbours and how their spins lie: U–U −4.18 (2 at 5.18 Å, opposed), +0.08 (4 at 7.32 Å, parallel), −0.31 (4 at 10.36 Å, parallel), −0.07 (2 at 10.36 Å, parallel).", "All of one atom's couplings add up to: U +7.97 meV. In such a sum each counts as positive where it favours this order. The model fades them out between 7 and 14 Å, and each sum is of the faded ones, though the chief couplings are given whole. In the model, parallel spins lie 8.4 meV per spin above this order, with the structure held.", "Cooled in UppASD, the model ends in a spiral or canted state, 0.37 meV per spin below this order. That gain is 8.6% of the cooled state's energy. In that state the U–U pairs at 7.32 Å that are parallel in this order have a mean cosine of 0.00, and the U–U pairs at 10.36 Å that are parallel in this order have a mean cosine of −0.33.", "In a classical Monte Carlo (UppASD) the cooled state orders at 11 K, against 34 K in mean field. That state isn't the collinear order that was calculated. The Curie–Weiss temperature is −34 K for these classical spins.", "In our tests this response put near neighbours' couplings up to about 4 meV too far in favour of the order that it started from. With couplings as weak as these, that can decide whether the order is stable, and raise its temperature and its magnons' energies and speeds.", "The remaining notes are on the crystal's structure and ground state.", "A distortion to a lower symmetry shifts atoms by up to 0.04 Å, which is averaged out in the structure that is given.", "Its Ce comes out tetravalent, with no moment, which is doubtful in a compound without N, O, F or Cl: in our tests Ce was trivalent in all 30 such compounds that had a gap and a measured structure, though most of their formulas ask for that. So the real crystal, if it exists, may have moments on Ce, and then a narrower gap or none, whatever the method's usual error."]}, "run_times": {"this_property": ["r²SCAN single point (40 atoms, 3×3×3 k-mesh, spin-polarised, light settings): 79 s on 16 vCPUs (Intel Xeon).", "r²SCAN single point with exchange couplings (40 atoms, 32 k-points, spin-polarised): 14 min on 32 vCPUs (Intel Xeon).", "UppASD, classical Heisenberg Monte Carlo temperature scan with the model's ground state (4 spins and 72 couplings per cell, supercells of some thousands of spins): 30 s on 16 vCPUs (AMD EPYC).", "Together these used 7.9 vCPU-hours."]}}